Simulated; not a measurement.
{"formula": "Pb3BiV3O12", "space_group": "Cc", "property": "relaxed structure and ground state", "method": {"name": "RPBE", "program": "dft", "in_general": "The crystal is relaxed with density functional theory in a plane-wave PAW code, using RPBE, a GGA functional, with spin. DFT starts from a learned potential's guess (PET-MAD or PET-OMat) where that lies near the starting structure, and from the starting structure too where the guess goes far. A few collinear magnetic orders are tried wherever a moment survives, and the relaxation keeps the starting symmetry unless such an order lowers it. All this is at 0 K, for perfectly ordered crystals, without zero-point energy, spin–orbit coupling, a Hubbard U or long-range dispersion forces.", "caveats": ["Spin–orbit coupling, which is left out, may narrow this gap. In our tests on 266 insulators with bismuth, pooled over methods from PBE and r²SCAN to hybrids and G₀W₀, it took 0.45 eV off the gap in the median, and up to 1.7.", "The real crystal is cubic, with Pb and Bi mixed on one site. This is an ordered model of it."]}, "values": {"volume_Å3_per_atom": 18.73, "density_g_per_cm3": 5.49, "formation_energy_eV_per_atom": -1.867, "band_gap_eV": 2.71, "least_direct_gap_eV": 2.8, "magnetic_order": "none"}, "structure": {"cell": {"a": 11.261, "b": 15.966, "c": 9.711, "beta": 125.4}, "sites": [["Pb", "4a", 0, 0.0023, 0], ["Pb", "4a", 0.0908, 0.4118, 0.3287], ["Pb", "4a", 0.0794, 0.249, 0.6521], ["Bi", "4a", 0.3502, 0.1557, 0.333], ["V", "4a", 0.2545, 0.3731, 0.0831], ["V", "4a", 0.3178, 0.0624, 0.955], ["V", "4a", 0.4438, 0.3088, 0.6951], ["O", "4a", 0.0484, 0.1199, 0.1719], ["O", "4a", 0.0737, 0.3484, 0.911], ["O", "4a", 0.1586, 0.0785, 0.762], ["O", "4a", 0.2598, 0.3282, 0.5573], ["O", "4a", 0.261, 0.4056, 0.2561], ["O", "4a", 0.2882, 0.0764, 0.1127], ["O", "4a", 0.3148, 0.4538, 0.0224], ["O", "4a", 0.3618, 0.2848, 0.1369], ["O", "4a", 0.3834, 0.0402, 0.4715], ["O", "4a", 0.445, 0.1312, 0.9808], ["O", "4a", 0.4765, 0.2081, 0.6519], ["O", "4a", 0.4902, 0.3174, 0.8972]], "relaxed_in": "RPBE", "starting_structure": "a calculated one from the Materials Project", "before_relaxation": {"space_group": "Cc", "cell": {"a": 11.003, "b": 15.57, "c": 9.503, "beta": 125.3}, "sites": [["Pb", "4a", 0, 0.0002, 0], ["Pb", "4a", 0.0864, 0.4191, 0.3472], ["Pb", "4a", 0.0964, 0.2487, 0.6815], ["Bi", "4a", 0.3428, 0.1626, 0.3451], ["V", "4a", 0.2538, 0.3735, 0.096], ["V", "4a", 0.3171, 0.0626, 0.9686], ["V", "4a", 0.4443, 0.3114, 0.7163], ["O", "4a", 0.055, 0.116, 0.1949], ["O", "4a", 0.0702, 0.3467, 0.9161], ["O", "4a", 0.1553, 0.0787, 0.7672], ["O", "4a", 0.2532, 0.3279, 0.5711], ["O", "4a", 0.2575, 0.405, 0.2728], ["O", "4a", 0.2792, 0.0784, 0.1244], ["O", "4a", 0.314, 0.4598, 0.0364], ["O", "4a", 0.3662, 0.2824, 0.1552], ["O", "4a", 0.3874, 0.0427, 0.491], ["O", "4a", 0.4486, 0.1339, 0.9962], ["O", "4a", 0.4806, 0.208, 0.675], ["O", "4a", 0.4862, 0.3248, 0.9222]]}}, "notes_on_the_results": {"notes": ["Relaxed Pb₃BiV₃O₁₂: space group Cc, 38 atoms in the primitive cell, 18.73 Å³ per atom, 5.49 g/cm³", "Neighbours: Pb1 has 5 O (3 at 2.35 to 2.46 and 2 at 2.76 to 3.00 Å) [1 more O at 3.10 Å]. Pb2 and Pb3 have 6 O (3 at 2.32 to 2.43 and 3 at 2.86 to 3.01 Å). Bi has 6 O (3 at 2.17 to 2.22 and 3 at 2.69 to 2.86 Å) [BiO₃ trigonal pyramid]. V1, V2 and V3 have 4 O at 1.70 to 1.78 Å [VO₄ tetrahedron]. O1, O8 and O11 have 1 V at 1.73 to 1.75 Å, 1 Pb at 2.36 to 2.43 Å (V–O–Pb 132 to 136°) and 1 Bi at 2.69 to 2.86 Å. O2, O6 and O9 have 1 V at 1.76 to 1.78 Å, 1 Bi at 2.17 to 2.22 Å (V–O–Bi 143 to 144°) and 1 Pb at 2.95 to 3.01 Å. O3, O4, O5, O7 and O10 have 1 V at 1.70 to 1.72 Å and 2 Pb (1 at 2.33 to 2.46 and 1 at 2.76 to 3.00 Å). O12 has 1 V at 1.72 Å and 1 Pb at 2.32 Å (V–O–Pb 147°). The shortest Bi–V distance is 3.74 Å and Pb–V 3.79 Å.", "Formation energy: −1.867 eV per atom, from fcc Pb (space group Fm-3m), rhombohedral Bi (space group R-3m), bcc V (space group Im-3m) and O₂ molecules.", "Magnetism: no moments survive from a start with parallel spins.", "Band gap (RPBE): 2.71 eV, indirect, from the zone-boundary point k = (1, 0, −0.5) to the zone-boundary point k = (0, 1, 0). The least direct gap is 2.80 eV, at a point near k = (0.01, 1, −0.39). Spin–orbit coupling, which is left out, may narrow this gap. In our tests on 266 insulators with bismuth, pooled over methods from PBE and r²SCAN to hybrids and G₀W₀, it took 0.45 eV off the gap in the median, and up to 1.7. Here k is in the reciprocal axes of the conventional cell."]}, "run_times": {"this_calculation": ["The learned potential PET-OMat, first guess at the structure, which DFT may not use (38 atoms): 11 s on 4 vCPUs (AMD EPYC).", "RPBE single point, 2 runs (38 atoms): 20 s (3×3×3 k-mesh, spin-polarised) and 21 s (60 k-points) on 16 vCPUs (AMD EPYC).", "RPBE relaxation (38 atoms, 3×3×3 k-mesh, 9 steps): 1.7 min on 16 vCPUs (Intel Xeon).", "RPBE single point with band energies, 3 runs (38 atoms, 16 k-points): from 13 s (bands at 15 k-points) to 29 s (bands at 56 k-points) on 16 vCPUs (AMD EPYC), summing to 64 s.", "Together these used 56 vCPU-minutes."]}}